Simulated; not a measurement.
{"formula": "Ba2Zn3Al5", "space_group": "Ibam", "property": "electric field gradients and quadrupole couplings", "method": {"name": "r²SCAN", "program": "dft", "known_error": "In our tests on 74 crystals, 83 quadrupole couplings of various elements lay typically 10% from the measured ones, and within 25% four times in five, though small ones can be far off."}, "notes": ["The gradients are for atoms at rest. Vzz is the tensor's principal value of largest size. A coupling is the size of eQVzz/h, for the isotope's tabulated quadrupole moment Q (Stone, IAEA, INDC(NDS)-0833, 2021). A site's number counts its element's sites in the structure's order."], "caution": "Some of these results are doubtful; see the notes after them.", "values": {"sites": {"Ba": {"Vzz_1e21_V_per_m2": 3.58, "asymmetry": 0.03, "isotope": "137Ba", "quadrupole_coupling_size_MHz": 20.4, "highest_NQR_line_MHz": 10.2}, "Zn1": {"Vzz_1e21_V_per_m2": -2.85, "asymmetry": 0.04, "isotope": "67Zn", "quadrupole_coupling_size_MHz": 8.42, "highest_NQR_line_MHz": 2.53}, "Zn2": {"Vzz_1e21_V_per_m2": -0.66, "asymmetry": 0.36, "isotope": "67Zn", "quadrupole_coupling_size_MHz": 1.96, "highest_NQR_line_MHz": 0.574}, "Al1": {"Vzz_1e21_V_per_m2": -1.68, "asymmetry": 0.15, "Vzz_axis": "along a", "isotope": "27Al", "quadrupole_coupling_size_MHz": 5.95, "highest_NQR_line_MHz": 1.78}, "Al2": {"Vzz_1e21_V_per_m2": -1.88, "asymmetry": 0.13, "Vzz_axis": "along a", "isotope": "27Al", "quadrupole_coupling_size_MHz": 6.66, "highest_NQR_line_MHz": 1.99}, "Al3": {"Vzz_1e21_V_per_m2": 0.35, "asymmetry": 0.06, "Vzz_axis": "at 43° to its shortest bond (to Zn)", "isotope": "27Al", "quadrupole_coupling_size_MHz": 1.24, "highest_NQR_line_MHz": 0.372}}}, "structure": {"cell": {"a": 11.355, "b": 12.629, "c": 6.314}, "sites": [["Ba", "8j", 0.2457, 0.1255, 0], ["Zn", "4a", 0, 0, 0.25], ["Zn", "8j", 0.1345, 0.3793, 0], ["Al", "4b", 0.5, 0, 0.25], ["Al", "8g", 0, 0.2597, 0.25], ["Al", "8j", 0.1264, 0.8744, 0]], "relaxed_in": "r²SCAN", "starting_structure": "a calculated one from the Alexandria database"}, "ground_state": {"method": "r²SCAN", "program": "dft", "energy_above_hull_meV_per_atom": 14, "magnetic_order": "none"}, "notes_on_the_results": {"notes": ["By Löwdin's projections, Al1's p orbital along the axis of Vzz holds 0.97 electrons, and the two across it 0.79 each on average; Al2's p orbital along the axis of Vzz holds 0.87 electrons, and the two across it 0.73 each on average; Al3's p orbital along the axis of Vzz holds 0.91 electrons, and the two across it 0.82 each on average. These counts move charge from anions to cations, so they compare only between sites with like neighbours, and to about 0.03 electron. In our tests an imbalance of under 0.2 electron followed the gradient poorly.", "At Ba, Zn1 and Zn2, a coarser mesh of k-points may change the gradient by up to a quarter, or by 0.04 × 10²¹ V/m² where it is small."]}, "run_times": {"this_property": ["r²SCAN single point with electric field gradients, 2 runs (20 atoms): 20 s (256 k-points) and 22 s (500 k-points) on 16 vCPUs (AMD EPYC).", "r²SCAN single point (20 atoms, 256 k-points): 26 s on 16 vCPUs (AMD EPYC).", "Together these used 18 vCPU-minutes."]}}